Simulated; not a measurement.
{"formula": "Cu2CdGeSe4", "space_group": "Pmn2_1", "property": "point defect", "of": {"defect": "Cu on Cd's site"}, "method": {"name": "r²SCAN supercell at one k-point, searched from several starting structures in PBEsol, corrected for its size, and set against HSE06's band edges", "program": "VASP 6.6.1, with our DFT code for the band edges and the permittivity, and pydefect 0.10.1 for the correction"}, "notes": ["Charges from +1 to −3 were calculated, in a supercell of 48 atoms whose images lie 9.6 Å apart. There, at one mean-value k-point, away from Γ, VASP relaxed 15 defect structures with PBEsol, and then, with r²SCAN, the best at each charge that the defect held. A relaxation stops, often at its first step in the second functional, once it is predicted to gain under 4 meV more in the first or 8 meV in the second, and that gain is counted. One that runs out of steps may have up to 50 meV left. The size correction (after Kumagai and Oba) uses a static permittivity of 12.0 to 12.6 by axis, from our DFT code's perturbation theory with r²SCAN. That functional gives this crystal a direct gap of only 0.21 eV, so the permittivity is a rough one, from a coarse k-mesh that avoids the points of high symmetry.", "Where Cu has a partly filled d or f shell, its levels are less sure, since r²SCAN misplaces such a shell.", "Only the nearest neighbours are listed, so longer bonds may be left out.", "The remaining notes are on the crystal's structure and ground state.", "r²SCAN puts Cu's and Ag's filled d levels too high, so such a compound's gap is typically 0.6 to 1.1 eV too narrow, and can close."], "caution": "Some of these results are doubtful; see the notes after them.", "values": {"host_band_gap_eV": 0.94, "stable_charges": [0, -1], "transition_levels": [{"charges": "0/-1", "above_valence_band_eV": 0.05, "below_conduction_band_eV": 0.89, "kind": "shallow acceptor"}], "formation_energy_with_fermi_level_at_valence_band_top_eV": {"0": 0.73, "-1": 0.78}, "formation_energy_with_fermi_level_in_mid_gap_eV": 0.32, "growth_for_these_energies": {"favours_the_defect": "most", "chemical_potentials_from_elements_at_0_K_eV": {"Cu": -0.2, "Cd": -1.05}, "in_equilibrium_with": ["the phases into which the crystal would decompose, in its place", "elemental Ge", "solid CdSe from the Materials Project", "solid GeSe₂ from the Materials Project", "solid Cu₅Ge₂Se₇ (structure by analogy)"]}}, "structure": {"cell": {"a": 8.102, "b": 6.891, "c": 6.62}, "sites": [["Cu", "4b", 0.2486, 0.1723, 0], ["Cd", "2a", 0, 0.3446, 0.4961], ["Ge", "2a", 0, 0.6745, 0.995], ["Se", "2a", 0, 0.3389, 0.8984], ["Se", "2a", 0, 0.7048, 0.3575], ["Se", "4b", 0.2336, 0.8463, 0.8627]], "relaxed_in": "r²SCAN", "starting_structure": "a calculated one from the Open Quantum Materials Database"}, "ground_state": {"method": "r²SCAN", "program": "our DFT code", "energy_above_hull_meV_per_atom": 6, "magnetic_order": "none"}, "notes_on_the_results": {"notes": ["Aligned by the mean electrostatic potential, HSE06's valence-band top lies 0.55 eV below r²SCAN's, and its conduction-band bottom 0.17 eV above r²SCAN's, whose gap is 0.21 eV with the supercell's settings. Unless it is said below, a deep level stays put while those edges move, so its depth changes by that edge's shift.", "The level (0/−1) is shallow: no deeper state of its hole was found by a search that began in PBEsol, and a hydrogen-like model with a calculated band mass of 0.56 free-electron masses binds it by roughly 0.05 eV.", "At a charge of −1, it has 4 Se at 2.43 to 2.48 Å, where Cd had 4 Se at 2.65 to 2.68 Å.", "These energies put the crystal 6 meV per atom above its competing phases of other formulas, which is within the functional's error, so it is taken as level with them, which narrows the chemical potentials' range or fixes them.", "With the Fermi level less than 0.15 eV below the conduction-band bottom its energy is below zero, so it would form until it had pushed the Fermi level back.", "Another form of this crystal is 3 meV per atom lower, so this one may be unstable to a distortion that this supercell can't hold."], "on_the_method": {"known_error": "This sort of defect wasn't checked systematically, but donors' levels deeper than 0.1 eV were 0.4 eV from measured ones on average, and anion vacancies' 0.6 eV; formation energies were 0.5 eV off for Schottky and Frenkel pairs, nearly all in halides, and a like calculation of neutral oxygen vacancies was 0.8 eV off."}}, "run_times": {"this_property": ["Our DFT code, r²SCAN single point (16 atoms, 36 k-points): 26 s on 4 vCPUs (AMD EPYC).", "Our DFT code, HSE06 single point, 2 runs (16 atoms, 54 k-points): 4.3 to 4.7 min each on 16 vCPUs (AMD EPYC).", "Our DFT code, HSE06 single point with band energies (16 atoms, 54 k-points, bands at 4 k-points): 7.3 min on 16 vCPUs (AMD EPYC).", "Our DFT code, r²SCAN single point with band energies (16 atoms, 54 k-points, bands at 4 k-points): 33 s on 4 vCPUs (AMD EPYC).", "Our DFT code, r²SCAN DFPT permittivity and Born charges with their ground state (16 atoms, 36 k-points): 11 min on 16 vCPUs (AMD EPYC).", "Our DFT code, r²SCAN DFPT Γ-point phonons with their ground state (16 atoms, 36 k-points): 98 min on 16 vCPUs (AMD EPYC).", "pydefect, finite-size charge corrections, 14 runs: 2 to 3 s each on 4 vCPUs (AMD EPYC), summing to 35 s.", "Its runs, timed or not, include those on the perfect crystal, and any on an element, but not those behind its hull of competing phases."]}}